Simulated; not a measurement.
{"formula": "Ba2Mg15In2", "space_group": "R-3m", "property": "orbital make-up of the electronic states", "method": {"name": "r²SCAN, with Löwdin's projections of the states", "program": "our DFT code", "known_error": "In our tests on 61 crystals, our DFT code and VASP agreed within 0.05 eV on a centre and 1 point on a share nine times in ten, but another choice of orbitals often changes a share by 10 to 60% of itself, and typically moves a centre by 0.1 eV, or by 0.3 for an early metal's d and 0.7 for a metal's p."}, "notes": ["Our DFT code projects the states on free atoms' orbitals, made orthogonal by Löwdin's method, and our own script averages over energy, so counts and shares are approximate.", "A shell's centre is the mean energy of the middle 80% of its filled states, over all its element's atoms, and its marks are the means around their 10% and 90% points. Its count includes its share of the bonds, so a formally empty shell has one too.", "Energies are from the Fermi level, and states are counted down to −17 eV. A shell may have gaps between its marks, so its centre is a mean and needn't be a level. Weight in a distant band can pull a mark far out, and the centre too.", "Densities of states are of both spins, and are converged to about 5%, except beside narrow peaks and in dips. Those at the Fermi level are averaged over about 0.1 eV, so beside a steep edge they take in its tail.", "The empty d shell of Ba is projected on for the shares, and not for the counts.", "The d shell of Ba is wide enough to take in part of the neighbours' states, so its weight at the Fermi level can be too high.", "These states are calculated without spin–orbit coupling, which would split Ba 5p and In 5p."], "caution": "Some of these results are doubtful; see the notes after them.", "values": {"filled_shells": {"Ba 5p": {"electrons_per_atom": 6.0, "centre_eV": -13.78, "lower_mark_eV": -13.8, "upper_mark_eV": -13.7}, "In 5s": {"electrons_per_atom": 1.6, "centre_eV": -5.34, "lower_mark_eV": -7.5, "upper_mark_eV": -2.2}, "In 5p": {"electrons_per_atom": 3.4, "centre_eV": -2.33, "lower_mark_eV": -5.3, "upper_mark_eV": -0.5}}, "states_at_the_fermi_level_per_eV_per_atom": 0.3, "mean_states_per_eV_per_atom_in_ranges_from_the_fermi_level": {"−1.5 to 0 eV": 0.48, "−0.3 to 0 eV": 0.41, "0 to 0.3 eV": 0.29, "0 to 1.5 eV": 0.41}, "shares_at_the_fermi_level_percent": {"Ba 5d": 26, "In 5p": 10, "In 5s": 1, "the rest": 63}, "states_at_the_fermi_level_per_eV_per_atom_of_its_element": {"Ba 5d": 0.75, "In 5s": 0.02, "In 5p": 0.29}}, "structure": {"cell": {"a": 10.566, "c": 15.468}, "sites": [["Ba", "6c", 0, 0, 0.3338], ["Mg", "9d", 0.5, 0, 0.5], ["Mg", "18f", 0.2932, 0, 0], ["Mg", "18h", 0.1669, 0.8331, 0.4892], ["In", "6c", 0, 0, 0.0981]], "relaxed_in": "r²SCAN", "starting_structure": "a calculated one from the Alexandria database"}, "ground_state": {"method": "r²SCAN", "program": "our DFT code", "energy_above_hull_meV_per_atom": 18, "magnetic_order": "none"}, "notes_on_the_results": {"notes": ["Within 1.5 eV of the Fermi level the density of states, per eV and atom and averaged over about 0.1 eV, is highest (0.61) at +1.30 eV. Within 1.5 eV of the Fermi level it is lowest (0.29) at +0.10 eV.", "The rest of the states lies in shells that aren't named, such as most elements' outer s, or in no orbital, as between the atoms. At the Fermi level it is so large that the named shells are a poor description. Most metals' empty p shells aren't projected on, so their neighbours' counts and shares take in part of that weight."]}, "run_times": {"this_property": ["Our DFT code, r²SCAN single point with density of states, 2 runs (19 atoms, 5×5×5 k-mesh, 9×9×9 k-mesh for the density of states): 34 to 35 s each on 16 vCPUs (AMD EPYC).", "Of these, the runs added for the analysis of the shells (methods run: r²SCAN) used 9.1 vCPU-minutes.", "Of these, the runs added for the analysis of the Fermi level (methods run: r²SCAN) used 9.3 vCPU-minutes.", "A calculation may also rest on runs that weren't added for it."]}}